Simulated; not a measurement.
{"formula": "C8H14F2O5", "space_group": "P-1", "property": "refractive index and optical absorption", "method": {"name": "r²SCAN+rVV10 by independent particles, moved to HSE06's gap, without excitons, local fields, phonons or spin–orbit coupling", "program": "dft", "known_error": "In our tests on three crystals of molecules or rare-gas atoms the refractive index was 6 to 9% too high, partly because their relaxed cells are denser than the measured ones."}, "notes": ["The onsets rest on HSE06's gap, which is too narrow in such crystals, and leave out excitons, which lower a real edge and so take back much of that error, or reverse it. In our two tests, that gap lay 0.3 and 0.4 eV above the measured edge of absorption.", "Coordinates of k are in the reciprocal axes of the conventional cell.", "The remaining notes are on the crystal's structure and ground state.", "In a crystal of molecules, the gap in r²SCAN+rVV10 was typically 35 to 45% narrower than by G₀W₀ in our tests."], "values": {"refractive_index_at_long_wavelengths": 1.53, "electronic_permittivity": 2.34, "refractive_index_at_589_nm": 1.54, "refractive_index_at_589_nm_by_polarisation": {"at 34° from a": 1.53, "at 40° from b": 1.54, "at 44° from c": 1.55}, "birefringence_at_long_wavelengths": 0.025, "birefringence_at_589_nm": 0.025, "abbe_number": 82, "onset_of_direct_absorption_at_1_per_μm_eV": 7.69, "onset_above_band_gap_eV": 0.08, "onset_of_direct_absorption_at_10_per_μm_eV": 8.32, "direct_absorption_at_589_nm_per_μm": 0, "efficiency_of_an_ideal_solar_cell_0.5_μm_thick_by_direct_absorption_percent": 0.0}, "structure": {"cell": {"a": 6.67, "b": 8.357, "c": 9.259, "alpha": 82.47, "beta": 71.98, "gamma": 78.32}, "sites": [["C", "2i", 0.0125, 0.3342, 0.2963], ["C", "2i", 0.0514, 0.7277, 0.5387], ["C", "2i", 0.2633, 0.1723, 0.8744], ["C", "2i", 0.3381, 0.3188, 0.9098], ["C", "2i", 0.3579, 0.9285, 0.7195], ["C", "2i", 0.3613, 0.7167, 0.3282], ["C", "2i", 0.4435, 0.0589, 0.7707], ["C", "2i", 0.456, 0.4057, 0.7615], ["H", "2i", 0.0255, 0.4637, 0.284], ["H", "2i", 0.0596, 0.2936, 0.5198], ["H", "2i", 0.0551, 0.8594, 0.5273], ["H", "2i", 0.1039, 0.6826, 0.7589], ["H", "2i", 0.1676, 0.2659, 0.238], ["H", "2i", 0.1964, 0.4032, 0.9703], ["H", "2i", 0.249, 0.7717, 0.2627], ["H", "2i", 0.2512, 0.9863, 0.6513], ["H", "2i", 0.2657, 0.8643, 0.8212], ["H", "2i", 0.3496, 0.4521, 0.6904], ["H", "2i", 0.4434, 0.9984, 0.1657], ["H", "2i", 0.4573, 0.3752, 0.2796], ["H", "2i", 0.4877, 0.1801, 0.4689], ["H", "2i", 0.4915, 0.3487, 0.0497], ["O", "2i", 0.2623, 0.6417, 0.4658], ["O", "2i", 0.4536, 0.846, 0.3607], ["O", "2i", 0.4752, 0.2575, 1.0004], ["O", "2i", 0.4675, 0.4658, 0.199], ["O", "2i", 0.4709, 0.184, 0.367], ["F", "2i", 0.1038, 0.2305, 0.8057], ["F", "2i", 0.1725, 0.086, 0.0059]], "relaxed_in": "r²SCAN+rVV10", "starting_structure": "a measured one from the Crystallography Open Database"}, "ground_state": {"method": "r²SCAN+rVV10", "program": "dft", "energy_above_hull_meV_per_atom": 234, "magnetic_order": "none"}, "notes_on_the_results": {"notes": ["Every transition is moved up by 1.29 eV, which makes the least direct gap 7.65 eV, as in HSE06. The band gap in HSE06 is 7.61 eV, and without phonons nothing is absorbed between the two.", "The transition across r²SCAN+rVV10's least direct gap, at a point near k = (0.33, 0.5, 0.5), is weak: its Kane energy 2|p|²/m is 0.02 eV, as a mean over polarisations. The first transition at that point whose mean Kane energy is 1 eV or more lies 1.97 eV higher.", "Some polarisation reaches 1 per μm at 7.66 eV, and at 8.15 eV all of them do, a spread of 0.49 eV. The first polarisation lies at 40° from b and the last at 40° from b, 67° apart.", "The remaining notes are on the crystal's structure and ground state.", "Its volume ends 5% smaller than in the measured structure from which it began. The calculation leaves out thermal and zero-point expansion."]}, "run_times": {"this_property": ["HSE06 single point with band energies (58 atoms, 12 k-points, bands at 7 k-points): 30 s on 16 vCPUs (Intel Xeon).", "r²SCAN+rVV10 single point with independent-particle optics (58 atoms, 45 k-points, 223 bands, k·p interpolation between the k-points): 36 s on 16 vCPUs (AMD EPYC).", "r²SCAN+rVV10 single point with independent-particle optics (58 atoms, 45 k-points, 1 k-point for the optics, 94 empty bands): 26 s on 16 vCPUs (AMD EPYC).", "Together these used 25 vCPU-minutes."]}}